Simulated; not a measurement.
{"formula": "Rb3Au2I", "space_group": "I4/mmm", "property": "Bader charges", "method": {"name": "r²SCAN, with Bader's analysis of the density", "program": "our DFT code", "known_error": "In our tests on over 100 crystals, our DFT code's and VASP's mean charges of an element differed by 0.01 e in the median, and by about 0.3 e at most, in perchlorates, where our DFT code's match a calculation with all the electrons."}, "notes": ["A Bader charge is not an oxidation state: in a salt it's usually smaller, and in an alloy it also counts how the atoms share the space.", "Our own script averages the atoms' charges, and gives any maximum of the density on a bond between two like atoms of a non-metal or metalloid to those atoms.", "The values leave out spin–orbit coupling.", "The remaining notes are on the crystal's structure and ground state.", "In an intermetallic compound, boride, carbide or silicide of a transition metal, the gap in r²SCAN can be too wide as well as too narrow."], "structure": {"cell": {"a": 5.054, "c": 21.341}, "sites": [["Rb", "2a", 0, 0, 0], ["Rb", "4e", 0, 0, 0.3291], ["Au", "4e", 0, 0, 0.1666], ["I", "2b", 0, 0, 0.5]], "relaxed_in": "r²SCAN", "starting_structure": "a calculated one from the Alexandria database"}, "values": {"mean_charges_e": {"Rb": 0.81, "Au": -0.81, "I": -0.81}, "mean_basin_volumes_Å3": {"Rb": 30.9, "Au": 57.1, "I": 62.4}}, "ground_state": {"method": "r²SCAN", "program": "our DFT code", "energy_above_hull_meV_per_atom": 64, "magnetic_order": "none"}, "run_times": {"this_property": ["Our DFT code, r²SCAN single point with Bader charges (6 atoms, 144 k-points): 15 s on 4 vCPUs (Intel Xeon)."]}}